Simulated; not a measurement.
{"material": "amorphous Hf₆₂Si₃₈ oxynitride with 50% N", "nominal_atomic_percent": {"Hf": 23.85, "N": 30.77, "O": 30.77, "Si": 14.62}, "how_its_cells_were_made": "The learned potential PET-MAD-S 1.6 cooled 6 melts of about 102 atoms (starting temperature 4000 to 4500 K) at 89 to 99 K/ps, with its pressure corrected to DFT's, to 45% of their starting temperature, and then to 300 K in a few ps. VASP, in r²SCAN+rVV10 without spin, then relaxed each glass's atoms and volume at 0 K. Springs kept the hot anions from pairing. So fast a quench leaves more disorder than a real glass has, and the composition may really crystallise or unmix.", "cell": "Number 2 of 6. One cell's values scatter about the glass's.", "atoms_in_the_cell": {"Hf": 25, "N": 32, "O": 32, "Si": 15}, "structure": {"method": "A learned potential's quench, last relaxed in r²SCAN+rVV10 by our DFT code.", "cubic_cell_side_angstrom": 11.008, "positions_angstrom": {"Hf": [[7.9, 10.05, 7.45], [2.05, 8.47, 3.68], [7.0, 6.93, 0.86], [8.78, 4.65, 10.07], [5.43, 8.94, 9.95], [3.55, 3.36, 10.82], [5.05, 3.52, 7.31], [9.12, 1.12, 10.55], [6.8, 8.44, 3.89], [7.0, 1.82, 4.99], [1.7, 4.51, 3.25], [3.99, 6.21, 4.93], [4.62, 3.21, 3.69], [1.85, 3.02, 5.92], [9.43, 6.68, 7.4], [1.28, 7.6, 6.99], [0.04, 10.36, 8.05], [9.11, 8.82, 10.24], [7.05, 5.32, 4.52], [6.85, 2.87, 1.19], [6.43, 6.7, 7.34], [0.59, 0.05, 1.08], [3.33, 6.41, 9.04], [10.19, 0.55, 5.0], [3.24, 6.64, 1.24]], "N": [[10.88, 3.55, 2.65], [0.28, 0.29, 3.13], [7.96, 8.07, 7.89], [5.5, 6.94, 9.36], [10.97, 1.79, 0.41], [4.61, 2.58, 1.53], [4.62, 10.11, 6.17], [6.16, 10.25, 8.46], [5.06, 10.62, 1.22], [5.03, 7.8, 1.1], [3.31, 1.31, 10.63], [4.73, 9.17, 3.59], [2.53, 6.51, 3.23], [9.95, 10.17, 0.44], [5.94, 7.02, 5.28], [1.92, 6.74, 10.66], [5.01, 3.7, 9.36], [9.12, 10.52, 8.96], [8.78, 3.23, 0.67], [2.27, 4.55, 1.26], [9.12, 2.71, 9.05], [6.78, 4.94, 0.28], [7.2, 9.1, 0.06], [3.55, 0.08, 8.12], [0.56, 3.3, 7.53], [10.32, 0.98, 7.04], [3.17, 4.35, 4.86], [6.13, 3.64, 5.44], [1.9, 5.82, 7.67], [10.72, 7.02, 5.88], [10.28, 5.42, 8.73], [7.32, 0.96, 0.55]], "O": [[9.19, 2.38, 4.68], [7.97, 0.11, 5.57], [2.63, 0.57, 2.03], [2.74, 10.63, 4.29], [3.37, 2.66, 7.1], [1.28, 10.79, 9.6], [6.82, 2.71, 3.15], [1.69, 9.7, 6.87], [1.77, 4.26, 9.71], [4.58, 5.58, 7.12], [0.34, 4.17, 4.94], [7.12, 5.13, 8.72], [4.23, 5.44, 10.81], [7.96, 5.71, 6.38], [2.52, 2.43, 3.64], [0.09, 8.42, 3.65], [8.88, 4.87, 3.95], [7.28, 6.86, 2.81], [8.55, 8.31, 4.77], [8.75, 6.82, 10.79], [5.19, 5.13, 3.38], [7.29, 9.95, 2.62], [10.81, 8.3, 8.34], [5.11, 1.01, 4.29], [2.73, 7.79, 5.48], [2.75, 8.84, 1.81], [10.31, 9.7, 5.87], [3.55, 9.6, 10.28], [1.15, 1.28, 5.21], [10.75, 4.69, 0.25], [3.37, 8.21, 8.0], [5.9, 1.52, 6.96]], "Si": [[2.92, 10.98, 9.69], [1.28, 5.2, 0.02], [5.13, 0.17, 7.5], [0.77, 4.75, 8.35], [10.22, 2.4, 7.88], [4.38, 10.53, 4.55], [10.0, 3.74, 4.06], [4.41, 9.17, 1.9], [6.84, 10.47, 1.14], [10.14, 8.3, 4.96], [1.81, 0.89, 3.61], [3.28, 9.67, 7.19], [3.99, 0.99, 1.16], [5.81, 5.17, 9.89], [10.4, 3.22, 1.1]]}}, "density": {"method": "The volume that VASP's r²SCAN+rVV10 gave after the learned potential's quench.", "known_error": "It was 4% from the measured density (root mean square) in 45 oxide glasses and dense films.", "g_per_cm3": 7.27}, "thermal_conductivity": {"method": "Calculated by the harmonic theory of Allen and Feldman, in r²SCAN+rVV10 without spin, by our plane-wave PAW DFT code. That relaxed the cell's atoms again at its volume, to 0.003 eV/Å, and found its force constants by perturbation theory, at 500 eV and Γ. They were interpolated to 4×4×4 wavevectors, with the long-ranged forces of the Born charges. A mode's diffusivity sums its couplings to the others by the heat flux, and we gave that sum's delta function a Gaussian's standard deviation of 1.3 meV, which is four spacings of the lower half of the modes. The modes have Bose–Einstein statistics, and the structure is frozen at every temperature. Anharmonicity, the long free paths of sound waves, any electrons' heat and a film's interfaces are left out.", "known_error": "It usually reads low, and it failed its check on films. For about 55 bulk oxide glasses at room temperature, it gave a median 0.8 of the measured value, and 0.65 to 1.1 for eight in ten. About a quarter of those were measured as diffusivities, which we multiplied by our own heat capacities. For 19 oxide and nitride films the median was 0.8 too, but that range was 0.5 to 1.6, and it predicted the changes between one laboratory's films no better than assuming none. In–Zn and In–Ga–Zn oxides read 0.45 to 0.75, and no oxide of Hf or Zr could be checked. Other temperatures are nearly unchecked, and the cold values can be much lower still, as Si₃N₄'s was at 100 K.", "at_300_k_w_per_m_k": 0.64, "along_x_y_and_z_at_300_k_w_per_m_k": [0.642, 0.589, 0.69], "by_temperature_w_per_m_k": {"100 K": 0.311, "150 K": 0.424, "200 K": 0.515, "250 K": 0.586, "300 K": 0.64, "400 K": 0.713, "500 K": 0.756, "600 K": 0.784}}, "dielectric_response": {"method": "Perturbation theory in r²SCAN+rVV10 by our DFT code, on a shifted 2×2×2 mesh, with the ions' part from the harmonic modes at Γ. One soft mode can dominate that part in a cell.", "known_error": "These weren't themselves checked against measurements. In 356 oxide cells both constants were a median 2% above those of a method in VASP, whose static constant erred by about 25% against measured oxides. That one was 1.6 to 1.8 times too high for five of nine films with much La or Zr, and only 0.4 to 0.6 of the four highest measured constants, those of Nb₂O₅, SrTa₂O₆, LaLuO₃ and a bismuth borate.", "electronic_dielectric_constant": 4.72, "static_dielectric_constant": 15.1, "mean_born_charges_e": {"Hf": 4.61, "N": -2.81, "O": -2.4, "Si": 3.43}}, "run_times": ["r²SCAN+rVV10 relaxation, perturbation theory with a field and Allen–Feldman sums in our DFT code (104 atoms): 770 s on 16 vCPUs (AMD EPYC)."]}